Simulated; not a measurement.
{"formula": "Cs(NH3)NH2", "space_group": "Pnma", "property": "point defect", "of": {"defect": "interstitial Li"}, "method": {"name": "DD-RSH-CAM supercell at one k-point, with the atoms held where r²SCAN left them after a search in PBEsol, and corrected for its size", "program": "VASP 6.6.1, with our DFT code for the band gap and the permittivities, and pydefect 0.10.1 for the correction"}, "notes": ["Charges from +1 to −1 were calculated, in a supercell of 128 atoms whose images lie 12.2 Å apart. There, at one mean-value k-point, away from Γ, VASP relaxed seven defect structures with PBEsol, and then, with r²SCAN, the best at each charge that the defect held. A relaxation stops, often at its first step in the second functional, once it is predicted to gain under 4 meV more in the first or 8 meV in the second, and that gain is counted. One that runs out of steps may have up to 50 meV left. The size correction (after Kumagai and Oba) uses a static permittivity of 5.5 to 9.7 by axis.", "A charge more negative than 0 would be unusual for this defect, and isn't counted.", "Only its likeliest places were calculated, so a lower one may have been missed. Only the nearest neighbours are listed, so longer bonds may be left out.", "The remaining notes are on the crystal's structure and ground state.", "The gap in r²SCAN is typically 20 to 30% too narrow, by our tests."], "caution": "Some of these results are doubtful; see the notes after them.", "values": {"host_band_gap_eV": 5.99, "stable_charges": null, "transition_levels": null}, "structure": {"cell": {"a": 7.167, "b": 5.336, "c": 9.915}, "sites": [["Cs", "4c", 0.2205, 0.25, 0.071], ["N", "4c", 0.1426, 0.25, 0.376], ["N", "4c", 0.4945, 0.25, 0.7398], ["H", "4c", 0.1252, 0.25, 0.4784], ["H", "4c", 0.1362, 0.25, 0.756], ["H", "4c", 0.2849, 0.25, 0.3667], ["H", "8d", 0.0488, 0.5933, 0.2928]], "relaxed_in": "r²SCAN", "starting_structure": "a calculated one from the Materials Project"}, "ground_state": {"method": "r²SCAN", "program": "our DFT code", "energy_above_hull_meV_per_atom": 0, "magnetic_order": "none"}, "notes_on_the_results": {"notes": ["VASP then ran DD-RSH-CAM on three of the defect's structures and on the perfect cell, with the atoms held. Those are the states that were stable in r²SCAN or might become so, and the hybrid hasn't tested any other charge. The valence-band top is the perfect cell's highest level, moved by r²SCAN's step from its k-point to the true top, and the gap of 6.0 eV is DD-RSH-CAM's by our DFT code. DD-RSH-CAM's share of exact exchange falls from 100% at short range to 37% at long range, which is the inverse of the crystal's electronic permittivity, and is half way between at 0.4 Å.", "As the Fermi level rises through the gap, the defect's charge seems to go from +1 to −1. (+1/−1) isn't settled, and came out 5.83 eV above the valence-band top and 0.16 eV below the conduction-band bottom. It takes more than one electron at once, but there the charge 0 lies 0.04 eV higher by a hydrogen-like estimate, so near that a negative U isn't shown.", "Counting from the valence-band top, the study from r²SCAN's energies, in HSE06's gap of 3.9 eV, has (+1/0) shallow, about 0.12 eV from the conduction-band bottom by a hydrogen-like model.", "At a charge of +1, it has 3 H at 1.87 to 2.28 Å and 3 N at 1.91 to 2.04 Å, and one H atom has moved 0.9 Å away from it. At a charge of −1, it has 1 N at 1.87 Å, and one H atom has moved 1.1 Å away from it.", "In DD-RSH-CAM some of the charge is in a band at a charge of 0, so that state is left out.", "At a charge of −1 the defect has more electrons than its kind usually holds. The extra electrons may be trapped on the host's atoms beside it, and no run shows whether they would be lower if trapped far away.", "These further numbers aren't settled. A state at a charge of 0 isn't counted, since some of the charge is in a band. If it is counted, then by DD-RSH-CAM's own states, at +1, 0 and −1, (+1/0) lies 0.36 eV below the conduction-band bottom. The energy of so spread an electron depends on the cell. At its one k-point, the perfect crystal's lowest empty level lies 0.46 eV above the conduction-band bottom, and the electron gains up to 0.57 eV by exchange with itself.", "The remaining notes are on the crystal's structure and ground state.", "Learned potentials relaxed some other structures of this formula and put them higher, and DFT didn't calculate them, so one may still be lower."], "on_the_method": {"known_error": "This sort of defect wasn't checked systematically, but donors' levels deeper than 0.1 eV were 0.4 eV from measured ones on average, and anion vacancies' 0.2 eV."}}, "run_times": {"this_property": ["Our DFT code, r²SCAN DFPT permittivity and Born charges with their ground state (32 atoms, 36 k-points, further k-points of its own for the field's response): 15 s on 16 vCPUs (AMD EPYC).", "Our DFT code, RPA@r²SCAN dielectric matrix at one q-point with its ground state (32 atoms, 2 k-points, 1,582 empty bands, 150 eV screening cutoff): 24 s on 16 vCPUs (AMD EPYC).", "Our DFT code, DD-RSH-CAM single point (32 atoms, 18 k-points): 30 s on 16 vCPUs (AMD EPYC).", "Our DFT code, DD-RSH-CAM's screened stand-in single point with band energies (32 atoms, 18 k-points, bands at 2 k-points): 89 s on 16 vCPUs (Intel Xeon).", "Our DFT code, r²SCAN single point (32 atoms, 36 k-points): 10 s on 4 vCPUs (Intel Xeon).", "Our DFT code, HSE06 single point with band energies (32 atoms, 18 k-points, bands at 2 k-points): 38 s on 16 vCPUs (AMD EPYC).", "Our DFT code, r²SCAN single point with band energies (32 atoms, 64 k-points, bands at 4 k-points): 4 s on 16 vCPUs (AMD EPYC).", "Our DFT code, r²SCAN DFPT Γ-point phonons, permittivity and Born charges with their ground state (32 atoms, 36 k-points, further k-points of its own for the field's response): 45 s on 16 vCPUs (AMD EPYC).", "pydefect, finite-size charge corrections, 9 runs: 2 to 3 s each on 4 vCPUs, summing to 20 s.", "Its runs, timed or not, include those on the perfect crystal, and the semilocal search for the defect's structures."]}}